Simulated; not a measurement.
{"formula": "Bi3B5O12", "space_group": "Pnma", "property": "orbital make-up of the electronic states", "method": {"name": "r²SCAN+rVV10, with Löwdin's projections of the states", "program": "our DFT code", "known_error": "In our tests on 61 crystals, our DFT code and VASP agreed within 0.05 eV on a centre and 1 point on a share nine times in ten, but another choice of orbitals often changes a share by 10 to 60% of itself, and typically moves a centre by 0.1 eV, or by 0.3 for an early metal's d and 0.7 for a metal's p."}, "notes": ["Our DFT code projects the states on free atoms' orbitals, made orthogonal by Löwdin's method, and our own script averages over energy, so counts and shares are approximate.", "A shell's centre is the mean energy of the middle 80% of its filled states, over all its element's atoms, and its marks are the means around their 10% and 90% points. Its count includes its share of the bonds, so a formally empty shell has one too.", "What a shell has below the lowest energy that is counted, as in the 2s bands of N, O and F, is left out, so its count can be short.", "Energies are from the valence-band top, and states are counted down to −12 eV, or −17 for Bi 6s. A shell may have gaps between its marks, so its centre is a mean and needn't be a level. Weight in a distant band can pull a mark far out, and the centre too.", "The shares of the highest filled and the lowest empty state are means over any states that are degenerate with them. Those within 0.3 eV can differ, since a flatter band nearby can outweigh that state.", "The rest of the states lies in shells that aren't named, such as most elements' outer s, or in no orbital, as between the atoms.", "These states are calculated without spin–orbit coupling, which would split Bi 6p.", "The remaining notes are on the crystal's structure and ground state.", "Without spin–orbit coupling, a wide gap in r²SCAN+rVV10 of an oxide of Bi is typically within about 10% of the measured edge of absorption.", "With spin–orbit coupling a gap in r²SCAN+rVV10 is usually too narrow, so it needn't be nearer the real one than the gap without."], "caution": "The crystal's structure or ground state is in some doubt; see the notes after the results.", "structure": {"cell": {"a": 6.524, "b": 7.714, "c": 18.446}, "sites": [["Bi", "4c", 0.0374, 0.25, 0.1857], ["Bi", "8d", 0.0136, 0.5149, 0.5968], ["B", "4c", 0.2043, 0.25, 0.9888], ["B", "4c", 0.3315, 0.25, 0.4812], ["B", "4c", 0.4352, 0.25, 0.6109], ["B", "8d", 0.1285, 0.5954, 0.2313], ["O", "4c", 0.0291, 0.25, 0.0405], ["O", "4c", 0.1378, 0.25, 0.9141], ["O", "4c", 0.1849, 0.25, 0.4265], ["O", "4c", 0.276, 0.25, 0.5532], ["O", "4c", 0.3399, 0.25, 0.1476], ["O", "4c", 0.3789, 0.25, 0.7692], ["O", "8d", 0.1126, 0.5932, 0.1569], ["O", "8d", 0.1488, 0.057, 0.2666], ["O", "8d", 0.1739, 0.5914, 0.5011]], "relaxed_in": "r²SCAN+rVV10", "starting_structure": "a calculated one from the Materials Project"}, "values": {"filled_shells": {"Bi 6s": {"electrons_per_atom": 1.8, "centre_eV": -8.05, "lower_mark_eV": -10.1, "upper_mark_eV": -1.2}, "Bi 6p": {"electrons_per_atom": 1.3, "centre_eV": -3.63, "lower_mark_eV": -6.1, "upper_mark_eV": -1.1}, "B 2p": {"electrons_per_atom": 1.1, "centre_eV": -5.65, "lower_mark_eV": -8.3, "upper_mark_eV": -2.9}, "O 2p": {"electrons_per_atom": 4.9, "centre_eV": -3.44, "lower_mark_eV": -7.7, "upper_mark_eV": -0.9}}, "shares_within_0.3_eV_of_the_valence_band_top_percent": {"O 2p": 79, "Bi 6s": 10, "Bi 6p": 8, "B 2p": 1, "the rest": 2}, "shares_within_0.3_eV_of_the_conduction_band_bottom_percent": {"Bi 6p": 69, "O 2p": 10, "B 2p": 3, "Bi 6s": 2, "the rest": 16}, "shares_of_the_highest_filled_state_percent": {"O 2p": 79, "Bi 6s": 12, "Bi 6p": 7, "the rest": 1}, "shares_of_the_lowest_empty_state_percent": {"Bi 6p": 68, "O 2p": 9, "Bi 6s": 3, "B 2p": 3, "the rest": 17}}, "ground_state": {"method": "r²SCAN+rVV10", "program": "our DFT code", "energy_above_hull_meV_per_atom": 16, "magnetic_order": "none"}, "notes_on_the_results": {"notes": ["The remaining notes are on the crystal's structure and ground state.", "The ground state's band edges weren't searched for again with spin–orbit coupling, so its gap with that may be too wide."]}, "run_times": {"this_property": ["Our DFT code, r²SCAN+rVV10 single point with density of states (80 atoms, 48 k-points, 216-point k-mesh for the density of states): 4.8 min on 16 vCPUs (AMD EPYC)."]}}